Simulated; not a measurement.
{"formula": "Y3AlO6", "space_group": "Cmc2_1", "property": "point defect", "of": {"defect": "Mg on Al's site"}, "method": {"name": "DD-RSH-CAM supercell at one k-point, with the atoms held where r²SCAN left them after a search in PBEsol, and corrected for its size", "program": "VASP 6.6.1, with our DFT code for the band gap and the permittivities, and pydefect 0.10.1 for the correction", "known_error": "Four deep acceptors' levels were 0.4 to 1.2 eV deeper than measured."}, "notes": ["Charges from +1 to −1 were calculated, in a supercell of 80 atoms whose images lie 10.3 Å apart. There, at one mean-value k-point, away from Γ, VASP relaxed twelve defect structures with PBEsol, and then, with r²SCAN, the best at each charge that the defect held. A relaxation stops, often at its first step in the second functional, once it is predicted to gain under 4 meV more in the first or 8 meV in the second, and that gain is counted. One that runs out of steps may have up to 50 meV left. The size correction (after Kumagai and Oba) uses a static permittivity of 12.8 to 13.7 by axis.", "VASP then ran DD-RSH-CAM on four of the defect's structures and on the perfect cell, with the atoms held. Those are the states that were stable in r²SCAN or might become so, and the hybrid hasn't tested any other charge. The valence-band top is the perfect cell's highest level, moved by r²SCAN's step from its k-point to the true top, and the gap of 7.5 eV is DD-RSH-CAM's by our DFT code. DD-RSH-CAM's share of exact exchange falls from 100% at short range to 27% at long range, which is the inverse of the crystal's electronic permittivity, and is half way between at 0.3 Å.", "This Mg has no valence electron left to give once the defect's charge is −1, so at +1 the further holes are on the host's atoms. Only the nearest neighbours are listed, so longer bonds may be left out.", "The remaining notes are on the crystal's structure and ground state.", "The gap in r²SCAN is typically 20 to 30% too narrow, by our tests."], "caution": "Some of these results are doubtful; see the notes after them.", "structure": {"cell": {"a": 8.818, "b": 11.051, "c": 5.355}, "sites": [["Y", "4a", 0, 0.1032, 0], ["Y", "8b", 0.1927, 0.3941, 0.0447], ["Al", "4a", 0, 0.3056, 0.5813], ["O", "4a", 0, 0.2864, 0.2539], ["O", "4a", 0, 0.4548, 0.7065], ["O", "8b", 0.153, 0.238, 0.7453], ["O", "8b", 0.1605, 0.0157, 0.2738]], "relaxed_in": "r²SCAN", "starting_structure": "a calculated one from the Materials Project"}, "values": {"host_band_gap_eV": 7.52, "stable_charges": [1, 0, -1], "further_charges_may_be_stable": true, "transition_levels": [{"charges": "+1/0", "above_valence_band_eV": 0.47, "below_conduction_band_eV": 7.05}, {"charges": "0/-1", "above_valence_band_eV": 1.92, "below_conduction_band_eV": 5.6}]}, "ground_state": {"method": "r²SCAN", "program": "our DFT code", "energy_above_hull_meV_per_atom": 15, "magnetic_order": "none"}, "notes_on_the_results": {"notes": ["As the Fermi level rises through the gap, the defect's charge goes from +1 to 0, then −1. (+1/0) lies 0.47 eV above the valence-band top and 7.05 eV below the conduction-band bottom. (0/−1) lies 1.92 eV above the valence-band top and 5.60 eV below the conduction-band bottom.", "Counting from the valence-band top, the study from r²SCAN's energies, in HSE06's gap of 6.1 eV, has (0/−1) at 1.10 eV. That puts (0/−1) 4.98 eV below HSE06's conduction-band bottom. That study's energy at a charge of 0 isn't plain r²SCAN's, whose self-interaction tends to spread a carrier. The trapped hole's energy is taken from its orbital, as calculated in the same structure without that carrier.", "At a charge of −1, it has 4 O at 1.92 to 1.95 Å, where Al had 4 O at 1.77 Å. At a charge of 0, with one unpaired electron and 88% of the atoms' spin on two O, it has 4 O at 1.91 to 2.03 Å, where Al had 4 O at 1.77 Å. At a charge of +1, it has 4 O at 1.88 to 1.98 Å, where Al had 4 O at 1.77 Å, and lies 0.6 Å off the site, and one O atom has moved 1.4 Å off its site, and two O have formed a bond of 1.52 Å.", "At a charge of +1, DD-RSH-CAM leaves a force of 0.9 eV/Å, net of any in the perfect cell, on an atom, so that state might gain up to some tenths of an eV by relaxing. With self-interaction taken out, the study in r²SCAN traps a hole 1.10 eV from the valence-band top, at a charge of 0. Methods can differ by half an eV or more on such a carrier, even on one structure.", "No starting structure put a second hole into the first one's distortion, so a state with two may lie lower than any here, which would deepen its level or add one.", "In the study in r²SCAN, the last hole at a charge of +1 is bound hardly more deeply, if at all, than one that traps itself in the perfect crystal, which gains 0.62 eV with its self-interaction avoided. So it may belong or pass to the host, and that charge may not be stable. In our tests on nine oxides of Zn, Cd or main-group metals, DD-RSH-CAM's gap was always wider than the measured one, by 0.7 eV on average. So this gap may be too wide, and levels may lie nearer one edge or both than is given.", "The remaining notes are on the crystal's structure and ground state.", "Learned potentials relaxed some other structures of this formula and put them higher, and DFT didn't calculate them, so one may still be lower."]}, "run_times": {"this_property": ["Our DFT code, r²SCAN DFPT permittivity and Born charges with their ground state (20 atoms, 48 k-points, further k-points of its own for the field's response): 8 s on 16 vCPUs (AMD EPYC).", "Our DFT code, RPA@r²SCAN dielectric matrix at one q-point with its ground state (20 atoms, 2 k-points, 1,088 empty bands, 150 eV screening cutoff): 23 s on 16 vCPUs (Intel Xeon).", "Our DFT code, DD-RSH-CAM single point (20 atoms, 36 k-points): 37 s on 16 vCPUs (AMD EPYC).", "Our DFT code, DD-RSH-CAM's screened stand-in single point with band energies (20 atoms, 36 k-points, bands at 5 k-points): 3.7 min on 16 vCPUs (Intel Xeon).", "Our DFT code, r²SCAN single point (20 atoms, 48 k-points): 19 s on 4 vCPUs (Intel Xeon Platinum 8488C).", "Our DFT code, HSE06 single point with band energies (20 atoms, 36 k-points, bands at 5 k-points): 1.9 min on 16 vCPUs (AMD EPYC).", "Our DFT code, r²SCAN single point with band energies (20 atoms, 90 k-points, bands at 4 k-points): 14 s on 4 vCPUs (AMD EPYC 9R45).", "Our DFT code, r²SCAN DFPT Γ-point phonons, permittivity and Born charges with their ground state (20 atoms, 48 k-points, further k-points of its own for the field's response): 39 s on 16 vCPUs (AMD EPYC).", "pydefect, finite-size charge corrections, 22 runs: 2 to 4 s each on 4 vCPUs, summing to 51 s.", "Its runs, timed or not, include those on the perfect crystal, and the semilocal search for the defect's structures."]}}